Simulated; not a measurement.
{"formula": "NaSrP", "space_group": "P-62m", "property": "Seebeck coefficient against doping and temperature", "of": {"carriers": "electrons"}, "method": {"name": "Boltzmann equation at a constant relaxation time, on r²SCAN's bands with spin–orbit coupling and without rVV10", "program": "The DFT code and BoltzTraP2 26.3.1", "known_error": "In our only tests with gaps over 1 eV in r²SCAN, on three oxides and TiCoSb, whose gaps reach 2.2 eV, it fell short of all 14 measured coefficients, typically by a third."}, "notes": ["BoltzTraP2 interpolated the bands from 68 k-points that symmetry leaves distinct, and misses further points near the edges by about 3 meV.", "Each mass is that of one parabolic band with as many electrons and the same conductivity or Seebeck coefficient.", "The values without an axis are for grains of all orientations side by side.", "While one sign of carrier conducts, the coefficient depends on how the relaxation time changes with energy, and not on its length. The second set of values has scattering in proportion to the density of states, which in doped crystals missed measurements by more, nearly always falling short, and sometimes had the wrong sign.", "The highest power factor is sought among the dopings of 10¹⁷ to 10²¹ per cm³ that give the coefficient the carriers' own sign, and leave the Fermi level within 0.5 eV of the gap.", "Doping only moves the Fermi level in the static crystal's bands, which is crude at 10²¹ per cm³. Phonon drag and polarons are left out, and whether the crystal can be so doped or so heated isn't calculated.", "The remaining notes are on the crystal's structure and ground state.", "The gap in r²SCAN+rVV10 is typically 20 to 30% too narrow, by our tests."], "caution": "Some of these results are doubtful; see the notes after them.", "structure": {"cell": {"a": 7.631, "c": 4.47}, "sites": [["Na", "3f", 0.2417, 0, 0], ["Sr", "3g", 0.5848, 0, 0.5], ["P", "1b", 0, 0, 0.5], ["P", "2c", "1/3", "2/3", 0]], "relaxed_in": "r²SCAN+rVV10", "starting_structure": "a calculated one from the Materials Project"}, "values": {"net_doping_per_cm3": [1e+18, 1e+19, 1e+20, 1e+21], "seebeck_coefficient_microvolt_per_K": {"300 K": [-398, -210, -72, -28], "600 K": [-499, -304, -136, -54], "900 K": [-565, -369, -190, -80]}, "seebeck_coefficient_with_scattering_by_density_of_states_microvolt_per_K": {"300 K": [-336, -155, -37, 25], "600 K": [-432, -239, -77, 32], "900 K": [-489, -293, -114, 20]}, "seebeck_coefficient_by_axis_microvolt_per_K": {"a": {"300 K": [-395, -208, -75, -39], "600 K": [-504, -310, -148, -71], "900 K": [-582, -386, -211, -101]}, "c": {"300 K": [-399, -211, -71, -21], "600 K": [-497, -302, -132, -43], "900 K": [-559, -363, -181, -67]}}, "conductivity_over_relaxation_time_1e18_per_ohm_m_s": {"300 K": [0.077, 0.76, 6.6, 41], "600 K": [0.07, 0.69, 6.3, 38], "900 K": [0.061, 0.61, 5.6, 34]}, "conductivity_over_relaxation_time_by_axis_1e18_per_ohm_m_s": {"a": {"300 K": [0.031, 0.3, 2.6, 24], "600 K": [0.028, 0.28, 2.6, 22], "900 K": [0.026, 0.26, 2.5, 19]}, "c": {"300 K": [0.17, 1.7, 15, 76], "600 K": [0.15, 1.5, 14, 71], "900 K": [0.13, 1.3, 12, 63]}}, "undoped_seebeck_coefficient_microvolt_per_K": {"900 K": -599}, "undoped_seebeck_coefficient_with_scattering_by_density_of_states_microvolt_per_K": {"900 K": -846}, "undoped_seebeck_coefficient_by_axis_microvolt_per_K": {"a": {"900 K": -717}, "c": {"900 K": -556}}, "undoped_conductivity_over_relaxation_time_1e18_per_ohm_m_s": {"900 K": 9.4e-05}, "undoped_conductivity_over_relaxation_time_by_axis_1e18_per_ohm_m_s": {"a": {"900 K": 3.7e-05}, "c": {"900 K": 0.00021}}, "undoped_carriers_of_each_sign_per_cm3": {"900 K": 1200000000000000.0}, "fermi_level_above_the_conduction_band_bottom_eV": {"300 K": [-0.05, 0.02, 0.15, 0.47], "600 K": [-0.17, -0.04, 0.12, 0.44], "900 K": [-0.31, -0.13, 0.08, 0.4]}, "conductivity_mass_in_electron_masses": {"300 K": [0.36, 0.37, 0.43, 0.69], "600 K": [0.41, 0.41, 0.45, 0.74], "900 K": [0.46, 0.46, 0.5, 0.84]}, "seebeck_mass_in_electron_masses": {"300 K": [0.48, 0.49, 0.54, 0.93], "600 K": [0.52, 0.53, 0.57, 0.91], "900 K": [0.58, 0.59, 0.63, 0.92]}, "highest_power_factor_over_relaxation_time_1e10_W_per_m_K2_s": {"300 K": 3.9, "600 K": 12, "900 K": 23}, "doping_at_that_power_factor_per_cm3": {"300 K": 3e+19, "600 K": 2e+20, "900 K": 4e+20}, "seebeck_coefficient_at_that_power_factor_microvolt_per_K": {"300 K": -130, "600 K": -103, "900 K": -114}, "gap_of_these_bands_eV": 1.78}, "ground_state": {"method": "r²SCAN+rVV10", "program": "dft", "energy_above_hull_meV_per_atom": 0, "magnetic_order": "none"}, "notes_on_the_results": {"notes": ["The bands have a gap of 1.78 eV, against a gap of 1.78 eV without spin–orbit coupling.", "Within 0.3 eV of their bottom, the conduction bands have minima at Γ (one valley) and at Γ (one valley, 0.22 eV higher).", "The undoped values hang on the gap, and the coefficient above all on the assumption that electrons and holes have the same relaxation time. At 900 K they hold only for a perfect crystal, since a real one's defects can outnumber so few carriers. At 900 K the coefficient can be tens of μV/K off, since the sums count no state over 18 kT from the Fermi level. At 300 and 600 K the gap is too wide for the sums to give them."]}, "run_times": {"this_property": ["r²SCAN single point, 2 runs (9 atoms): 6 s (45 k-points) and 9 s (225 k-points) on 4 vCPUs (AMD EPYC).", "r²SCAN single point with band energies, 2 runs (9 atoms, 45 k-points): 6 s (bands at 3 k-points) and 13 s (bands at 47 k-points) on 4 vCPUs (AMD EPYC).", "r²SCAN+SOC single point with band energies, 3 runs (9 atoms, 45 k-points): from 9 s (bands at 20 k-points) to 16 s (bands at 51 k-points) on 16 vCPUs (AMD EPYC), summing to 36 s.", "BoltzTraP2, band interpolation and Boltzmann transport (9 atoms, 20 bands, 68 irreducible k-points): 8 s on 4 vCPUs (AMD EPYC).", "BoltzTraP2, band interpolation and search for valleys (9 atoms, 20 bands, 68 irreducible k-points): 3 s on 4 vCPUs (AMD EPYC).", "Together these used 13 vCPU-minutes."]}}